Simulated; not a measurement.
{"formula": "BaYCuTe2S", "space_group": "Cmcm", "property": "large polarons", "method": {"name": "r²SCAN+rVV10, by Fröhlich's model and Feynman's solution of it, from the band masses, the Born charges and the vibrations at Γ, with the response to a field in r²SCAN", "program": "dft", "known_error": "In our tests on six simple semiconductors and halides, the electrons' coupling lay within 20% of the value that follows from measurements in five (listed by Devreese, arXiv:cond-mat/0004497) and was half of it in CuCl (whose measured phonon we took from memory), and holes, edges of d or f bands and compounds of Pb, Bi or Po weren't tested."}, "notes": ["Spin–orbit coupling is left out. Where an edge is made of the levels of Te, other than s levels, it can change that carrier's mass severalfold, and the other values change with the mass.", "Masses are in electron masses, at the polar phonons' energy from each band edge, and α is the Fröhlich coupling. The model leaves out short-range forces, which can trap a carrier whatever its α.", "Here k is in the reciprocal vectors of the cell that is given.", "The remaining notes are on the crystal's structure and ground state.", "r²SCAN+rVV10 puts Cu's and Ag's filled d levels too high, so such a compound's gap is typically 0.6 to 1.1 eV too narrow, and can close.", "With spin–orbit coupling a gap in r²SCAN+rVV10 is usually too narrow, so it needn't be nearer the real one than the gap without."], "caution": "Some of these results are doubtful; see the notes after them.", "values": {"electron_frohlich_coupling": 0.965, "electron_polaron_binding_meV": 23, "electron_polaron_mass_m_e": 0.51, "hole_frohlich_coupling": 1.05, "hole_polaron_binding_meV": 25, "hole_polaron_mass_m_e": 0.55, "mean_longitudinal_polar_phonon_meV": 24}, "structure": {"cell": {"a": 4.253, "b": 14.665, "c": 10.612}, "sites": [["Ba", "4c", 0, 0.2783, 0.25], ["Y", "4a", 0, 0, 0], ["Cu", "4c", 0, 0.5241, 0.25], ["Te", "8f", 0, 0.3586, 0.5625], ["S", "4c", 0, 0.9431, 0.25]], "relaxed_in": "r²SCAN+rVV10", "starting_structure": "a calculated one from the Open Quantum Materials Database"}, "ground_state": {"method": "r²SCAN+rVV10", "program": "dft", "energy_above_hull_meV_per_atom": 14, "magnetic_order": "none"}, "notes_on_the_results": {"notes": ["ε∞ is 7.82 and ε₀ is 14.5, and 1/ε∞ − 1/ε₀, as a mean over directions, is 0.0588. The longitudinal polar modes that screen most lie between 13 and 33 meV.", "Electrons, at the zone-boundary point k = (0, 1, 0): the conductivity mass is 0.43, and α uses ⟨√m⟩² = 0.45. Summed over the polar modes, α is 0.97, and with a mean phonon of 24 meV the length √(ħ/2mω) is 18.9 Å. The polaron is bound by 23.2 meV, and its mass is 0.51.", "Holes, at Γ: the conductivity mass is 0.43, and α uses ⟨√m⟩² = 0.54. Summed over the polar modes, α is 1.05, and with a mean phonon of 24 meV the length √(ħ/2mω) is 17.3 Å. The polaron is bound by 25.5 meV, and its mass is 0.55. With the band's anisotropy, the coupling is taken to add to the polaron's mass as α = 1.38 would in a round band. By direction and band, the masses run from about 0.19 to 2.0 or more, so one mass stands for them only roughly.", "With so narrow a calculated gap, ε∞ and a light band's mass can be far off, and the polarons' values with them."]}, "run_times": {"this_property": ["r²SCAN+rVV10 finite-difference Γ-point phonons with their ground state (12 atoms, 80 k-points): 68 s on 16 vCPUs (AMD EPYC).", "r²SCAN DFPT permittivity and Born charges with their ground state (12 atoms, 80 k-points, 240-point k-mesh for the density and further k-points of its own for the field's response): 2.1 min on 16 vCPUs (AMD EPYC).", "r²SCAN+rVV10 single point with band energies, 2 runs (12 atoms, 80 k-points, bands at 56 k-points): 7 to 23 s each on 16 vCPUs (AMD EPYC).", "Together these used 59 vCPU-minutes."]}}